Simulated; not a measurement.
{"molecule": "CrO2Me2", "what": "The cross section and rate for the ionisation of dimethyldioxochromium by electrons, with its polarisability, in the gas", "formula": "C2H6CrO2", "ligands": {"Me": "methyl"}, "about": "Each species is calculated as one molecule in vacuum, in its lowest form found. Molecules are chosen to fill series, and some have never been made.", "series": ["The ions of MO2Me2, in the gas", "The ions of CrO2X2, in the gas"], "method": {"structure": "The lowest form found of the neutral, a singlet, from starts that the learned potential OrbMol-v2 proposed. It was relaxed in ωB97X-D3(BJ), in PySCF.", "cross_section": "The binary-encounter-Bethe (BEB) model of Kim and Rudd (Phys. Rev. A 50, 3954), a formula with no fitted constant, on the binding and kinetic energies of Hartree–Fock orbitals from PySCF 2.15.1. Those are in def2-TZVP. The level with the largest share (62%) of the orbital that ωB97X-D3(BJ)'s ion lacks is moved to ωB97M-V's vertical ionisation energy, as is any that lies above that, and the others keep Hartree–Fock's energies, which are often too deep. The rates depend strongly on those levels, so they're rougher than the peak. It's the total over all the ions that a collision gives, but leaves out excitation followed by autoionisation. Orbitals of like energies are listed together. Atoms beyond Ne have that basis uncontracted, and SBKJC core potentials, after Huo and Kim (Chem. Phys. Lett. 319, 576). Ionisation from those cores is left out.", "on_G₀W₀'s_levels": "The same sum, on ωB97X-D3(BJ)'s orbitals in that basis, with their binding energies from PySCF's G₀W₀ (density-fitted, by analytic continuation), and with no level moved. Each estimates a band of the photoelectron spectrum, without spin–orbit coupling, though beyond about 20 eV a real band often breaks up into satellites. Levels that DFT puts deeper than 40 eV only keep DFT's energies, and are marked so. A level's make-up is Löwdin's, in the free atoms' orbitals.", "dipole_and_polarisability": "ωB97M-V without its VV10 term, in PySCF, with all electrons in x2c-TZVPPall and diffuse functions. The polarisability is the electronic part alone, from the dipole in small static fields."}, "checks_against_measurements": ["On 1 measured peak cross section of a transition metal's compound, BEB on Hartree–Fock's levels is off by 0.30 Å² (2.0%), but that is too few to judge. BEB on G₀W₀'s levels is off by 9.7%.", "The rates, and the cross sections away from the peak, aren't checked.", "On 23 measured first photoelectron bands of transition metals' compounds (mostly closed shells), G₀W₀ is off by a mean of 0.25 eV (2.6%) and at most 0.7 eV, which passes the limit of 5% that was set beforehand. Their deeper levels aren't checked.", "On 16 measured polarisabilities (of hydrides, halides, three metallocenes and OsO4), ωB97M-V is off by a mean of 0.31 Å³ (3.6%), which passes the limit of 6% that was set beforehand, as do its trends. It had no case like this one, so this counts as unchecked."], "doubts": ["Some of these results are doubtful; see the notes after them."], "vertical_ionisation_energy_eV": {"ωB97M-V": 11.17, "PBE0-D3(BJ)": 10.92, "r²SCAN-D4": 10.73, "B2GP-PLYP-D3(BJ)": 13.33, "CCSD(T)": 11.35}, "Hartree–Fock_orbitals_[binding_eV,kinetic_eV,electrons]": [[12.4, 52.0, 2, "moved to the ionisation energy"], [12.5, 40.0, 2], [12.9, 63.8, 2], [14.2, 63.4, 2], [14.3, 71.6, 2], [14.8, 72.7, 2], [15.8, 66.6, 2], [16.4, 40.7, 2], [16.5, 29.4, 2], [16.6, 33.0, 2], [16.7, 74.6, 2], [16.9, 50.6, 2], [26.3, 35.4, 4], [34.1, 86.0, 4], [66.9, 84.7, 6], [102.3, 46.7, 2], [306.4, 435.9, 4], [560.3, 794.7, 4]], "BEB_cross_section_Å²": {"12 eV": 0.0613, "15 eV": 0.62, "20 eV": 2.68, "30 eV": 6.19, "50 eV": 9.58, "70 eV": 10.7, "100 eV": 10.9, "200 eV": 9.28, "500 eV": 5.78, "1000 eV": 3.59}, "its_peak": {"eV": 91, "Å²": 10.9}, "BEB_rate_coefficient_for_Maxwellian_electrons_m³_per_s": {"kT = 2 eV": {"value": 9.5e-17, "with_the_methods'_highest_and_lowest_ionisation_energies": [5.4e-17, 1.1e-16]}, "kT = 3 eV": {"value": 1.1e-15, "with_the_methods'_highest_and_lowest_ionisation_energies": [7.8e-16, 1.2e-15]}, "kT = 5 eV": {"value": 9.3e-15, "with_the_methods'_highest_and_lowest_ionisation_energies": [7.7e-15, 9.6e-15]}, "kT = 10 eV": {"value": 6e-14, "with_the_methods'_highest_and_lowest_ionisation_energies": [5.4e-14, 6.1e-14]}}, "on_G₀W₀'s_levels": {"G₀W₀_levels_[binding_eV,kinetic_eV,electrons,make-up]": [[11.1, 56.3, 2, "49% C 2p, 34% O 2p"], [11.3, 66.5, 2, "97% O 2p"], [11.5, 42.2, 2, "64% C 2p"], [12.8, 75.0, 4, "54% O 2p, 24% Cr 3d"], [13.1, 63.9, 2, "46% O 2p, 21% Cr 3d"], [13.9, 69.9, 2, "41% O 2p, 21% C 2p"], [14.4, 78.9, 2, "56% O 2p, 36% Cr 3d"], [14.7, 38.7, 2, "47% C 2p, 28% H 1s"], [15.1, 32.7, 2, "53% C 2p, 31% H 1s"], [15.1, 42.3, 2, "40% C 2p, 23% H 1s"], [15.2, 51.8, 2, "36% C 2p, 20% H 1s"], [22.7, 36.0, 4, "52% C 2s, 40% H 1s"], [28.4, 88.0, 4, "84% O 2s"], [56.7, 83.5, 6, "97% Cr 3p", "DFT's"], [86.7, 45.9, 2, "95% Cr 3s", "DFT's"], [279.9, 435.5, 4, "99% C 1s", "DFT's"], [524.0, 793.9, 4, "100% O 1s", "DFT's"]], "BEB_cross_section_Å²": {"12 eV": 0.144, "15 eV": 1.14, "20 eV": 3.88, "30 eV": 7.85, "50 eV": 11.5, "70 eV": 12.6, "100 eV": 12.7, "200 eV": 10.7, "500 eV": 6.61, "1000 eV": 4.09}, "its_peak": {"eV": 87, "Å²": 12.8}, "BEB_rate_coefficient_for_Maxwellian_electrons_m³_per_s": {"kT = 2 eV": 1.7e-16, "kT = 3 eV": 1.7e-15, "kT = 5 eV": 1.3e-14, "kT = 10 eV": 7.7e-14}, "agreement": "Its first level, at 11.12 eV, is within 1% of ωB97M-V's vertical ionisation energy. Its peak is 17% above that on Hartree–Fock's levels, and its rate at kT = 3 eV is 59% above theirs."}, "in_ωB97M-V": {"dipole_moment_D": 3.05, "mean_polarisability_Å³": 10.2}, "atoms_in_ωB97X-D3(BJ)_Å": "Cr 0.000 0.000 0.000; O 0.580 -1.422 -0.150; O -1.302 0.196 -0.805; C -0.414 0.283 1.899; H 0.525 0.171 2.446; H -1.145 -0.446 2.249; H -0.815 1.296 1.990; C 1.330 1.270 -0.690; H 0.909 2.270 -0.561; H 1.538 1.080 -1.742; H 2.236 1.134 -0.094", "notes_on_the_results": {"doubts": ["The double hybrid lies 2.16 eV outside the other functionals' range for the vertical ionisation energy. Either side may be wrong, as where one determinant describes a species badly.", "In the reference determinant of CCSD(T), CrO2Me2⁺ at the neutral's structure is a mixture of spins (⟨S²⟩ is 1.12, against 0.75 for a pure doublet), which makes CCSD(T) and B2GP-PLYP-D3(BJ) less sure.", "In B2GP-PLYP-D3(BJ) and CCSD(T), CrO2Me2⁺ at the neutral's structure slid away from the electronic state that it started in."]}, "run_times": ["ωB97X-D3(BJ) relaxations of a neutral species, with its vibrations, and its single points in four functionals and with spin–orbit coupling, and its ions at that structure, its Hartree–Fock orbitals and its dipole in small fields, in PySCF (11 atoms): 1,209 s on 4 vCPUs (AMD EPYC).", "ωB97X-D3(BJ) single points of a neutral and its cation, with the neutral's Hartree–Fock orbitals and G0W0 levels, in PySCF (11 atoms): 77 s on 4 vCPUs (Intel Xeon)."]}